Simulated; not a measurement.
{"material": "amorphous La₁O₀.₉₁N₀.₃₉ on SiGe", "family": "amorphous insulators on silicon, germanium and other cubic channels", "design": {"channel": "SiGe", "host": "La", "guest": null, "share": 0.4, "nitrogen": 0.3}, "what": "one periodic stack of amorphous La₁O₀.₉₁N₀.₃₉ and SiGe(001), with two interfaces", "formula": "La47Ge44N23O52Si44", "method": "A stack is periodic, with two abrupt interfaces on SiGe(001), and has no native oxide, interlayer, hydrogen or fixed charge. The insulator has just enough extra anions to take the electrons of the faces' cut bonds. The channel is an unstrained, ordered cell of eight atoms, and not a random alloy. The insulator was melted and quenched between the faces by the learned potential PET-MAD, with every mass set to 25 u, under restraints that keep the channel whole, its back bonds free of anions, the anions apart and the film unpolarised. Then r²SCAN relaxed it for up to about eight steps at one k-point, with the channel's inner planes held, and lined up the two sides by the potentials at their atoms. The insulator's edges are medians over 6 cells of the glass alone, which PET-MAD quenched and r²SCAN relaxed. They are from PBE0 with 1/ε∞ of exact exchange, in one snapshot of PET-MAD's zero-point and 300 K vibrations. The channel's edges are HSE06's at r²SCAN's lattice, with the valence edge raised as spin–orbit coupling raises r²SCAN's. The code is our DFT code, but for the channel's lattice and spin–orbit shift and the glass's ε∞, which are VASP's.", "check_against_measurements": {"summary": "This method failed its check, against internal photoemission from one group on 12 channels and photoemission from seven groups on silicon. Between channels, a change in the insulator's conduction edge over the channel's valence edge was 0.68 eV off (root mean square), where 0.5 was allowed and predicting no change gives 0.70. A change of insulator was 0.69 eV off for electrons, against 0.64, and 0.87 for holes, against 0.92. Without silica, both were about twice as far off as predicting no change. Against internal photoemission, the conduction edges of insulators other than silica lay 0.5 eV too low on silicon, on average, and 0.5 eV too high on germanium. Barriers for holes were 0.7 eV too high on average, and Al₂O₃'s and HfO₂'s on silicon 0.9 to 2.3 eV too high. Nine of the alloy channels weren't compared, SiGe among them. The channel's gap, which the barrier for electrons subtracts, is unchecked, as are the density, the permittivity and the bonds.", "properties": {}}, "caveats": ["The potential feels no long-range field, and it sets where the ions near the interface end up, and so the interface's dipole. Melting eight pairs again in r²SCAN moved their mean barriers by up to 0.7 eV, and the standard errors leave that out.", "A stack has a gap if r²SCAN gives it over 0.3 eV at its one k-point. The others are averaged in, and the mean is unsound if they are the majority.", "By our own rule, a cell is partly crystallised if its cations' strongest Bragg peak is over half a perfect crystal's. Glassy ones have 0.15 to 0.4 of it, and some lie between.", "The hybrid's gaps of these glasses can miss those of real films by about 2 eV either way. Silica's is 9.9 eV against a measured 8.9 (Afanas'ev and Stesmans, 2000)."], "this_stack": {"electron_barrier_ev": 1.239, "hole_barrier_ev": 0.679, "r2scan_gap_at_one_k_point_ev": 0.439}, "mean_of_all_stacks": {"electron_barrier_ev": null, "hole_barrier_ev": null, "percent_with_a_gap": 40.0}, "partly_crystallised": false, "strongest_bragg_peak_of_the_cations": 0.327, "mean_atom_of_the_channel_faces": {"bonds_to_insulator_anions": 1.875, "bonds_to_insulator_cations": 0.0, "bonds_along_the_face": 0.0, "share_with_under_four_bonds": 0.188}, "largest_force_left_ev_angstrom": 0.322, "quench_ps": 14.4, "structure_from_learned_potential": {"lattice_angstrom": [[11.106, 0.0, 0.0], [0.0, 11.106, 0.0], [0.0, 0.0, 33.846]], "sites_fractional": [["Si", 0.0214, 0.0163, 0.4115], ["Ge", 0.2216, 0.2216, 0.4098], ["Si", 0.989, 0.4711, 0.419], ["Ge", 0.2691, 0.7459, 0.4116], ["Si", 0.4676, 0.9637, 0.4095], ["Ge", 0.7821, 0.2532, 0.4206], ["Si", 0.5218, 0.5108, 0.4184], ["Ge", 0.7312, 0.7204, 0.4049], ["Si", 0.1146, 0.3725, 0.3711], ["Ge", 0.375, 0.1176, 0.3688], ["Si", 0.1212, 0.866, 0.3708], ["Ge", 0.3846, 0.609, 0.3705], ["Si", 0.625, 0.3644, 0.3754], ["Ge", 0.8826, 0.1244, 0.3705], ["Si", 0.6193, 0.8738, 0.3691], ["Ge", 0.8858, 0.607, 0.3687], ["Si", 0.0014, 0.2488, 0.3282], ["Ge", 0.2429, 0.9953, 0.3284], ["Si", 0.0004, 0.7456, 0.3288], ["Ge", 0.2442, 0.4966, 0.3299], ["Si", 0.5033, 0.2483, 0.3304], ["Ge", 0.7469, 0.002, 0.3297], ["Si", 0.5009, 0.7443, 0.3288], ["Ge", 0.7418, 0.4914, 0.3296], ["Si", 0.1223, 0.125, 0.2871], ["Ge", 0.3778, 0.375, 0.2871], ["Si", 0.1223, 0.625, 0.2871], ["Ge", 0.3778, 0.875, 0.2871], ["Si", 0.6223, 0.125, 0.2871], ["Ge", 0.8778, 0.375, 0.2871], ["Si", 0.6223, 0.625, 0.2871], ["Ge", 0.8778, 0.875, 0.2871], ["Si", 0.0027, 0.0, 0.2461], ["Ge", 0.2472, 0.25, 0.2461], ["Si", 0.0027, 0.5, 0.2461], ["Ge", 0.2472, 0.75, 0.2461], ["Si", 0.5027, 0.0, 0.2461], ["Ge", 0.7472, 0.25, 0.2461], ["Si", 0.5027, 0.5, 0.2461], ["Ge", 0.7472, 0.75, 0.2461], ["Si", 0.1223, 0.375, 0.2051], ["Ge", 0.3778, 0.125, 0.2051], ["Si", 0.1223, 0.875, 0.2051], ["Ge", 0.3778, 0.625, 0.2051], ["Si", 0.6223, 0.375, 0.2051], ["Ge", 0.8778, 0.125, 0.2051], ["Si", 0.6223, 0.875, 0.2051], ["Ge", 0.8778, 0.625, 0.2051], ["Si", 0.0027, 0.25, 0.1641], ["Ge", 0.2472, 0.0, 0.1641], ["Si", 0.0027, 0.75, 0.1641], ["Ge", 0.2472, 0.5, 0.1641], ["Si", 0.5027, 0.25, 0.1641], ["Ge", 0.7472, 0.0, 0.1641], ["Si", 0.5027, 0.75, 0.1641], ["Ge", 0.7472, 0.5, 0.1641], ["Si", 0.1223, 0.125, 0.1231], ["Ge", 0.3778, 0.375, 0.1231], ["Si", 0.1223, 0.625, 0.1231], ["Ge", 0.3778, 0.875, 0.1231], ["Si", 0.6223, 0.125, 0.1231], ["Ge", 0.8778, 0.375, 0.1231], ["Si", 0.6223, 0.625, 0.1231], ["Ge", 0.8778, 0.875, 0.1231], ["Si", 0.0059, 0.0027, 0.0815], ["Ge", 0.2446, 0.2494, 0.0806], ["Si", 0.004, 0.5048, 0.0812], ["Ge", 0.2473, 0.7468, 0.0805], ["Si", 0.5028, 0.0022, 0.0803], ["Ge", 0.7524, 0.2448, 0.0803], ["Si", 0.508, 0.4978, 0.0809], ["Ge", 0.747, 0.7498, 0.0798], ["Si", 0.1291, 0.3869, 0.0398], ["Ge", 0.3754, 0.1255, 0.039], ["Si", 0.1191, 0.8738, 0.0401], ["Ge", 0.3848, 0.6243, 0.04], ["Si", 0.635, 0.3775, 0.0396], ["Ge", 0.8958, 0.1322, 0.0378], ["Si", 0.6216, 0.8781, 0.0378], ["Ge", 0.8833, 0.6291, 0.0384], ["Si", 0.0016, 0.2948, 0.9938], ["Ge", 0.268, 0.9661, 0.9969], ["Si", 0.9862, 0.7729, 0.9953], ["Ge", 0.2815, 0.4827, 0.9954], ["Si", 0.4881, 0.2711, 0.001], ["Ge", 0.7821, 0.9813, 0.9982], ["Si", 0.4833, 0.7627, 0.9974], ["Ge", 0.7686, 0.4962, 0.9947], ["O", 0.153, 0.4045, 0.5422], ["N", 0.8831, 0.3755, 0.4379], ["La", 0.271, 0.4696, 0.6097], ["O", 0.7383, 0.2484, 0.8102], ["N", 0.5193, 0.0316, 0.6071], ["La", 0.0181, 0.7469, 0.4554], ["La", 0.857, 0.2533, 0.6813], ["O", 0.0206, 0.7607, 0.7861], ["N", 0.1237, 0.1079, 0.4337], ["O", 0.6188, 0.3725, 0.8908], ["La", 0.7391, 0.9041, 0.6511], ["N", 0.7948, 0.1012, 0.6311], ["O", 0.5478, 0.0319, 0.8086], ["O", 0.6217, 0.6247, 0.8724], ["La", 0.4924, 0.8334, 0.5809], ["La", 0.2162, 0.7177, 0.8065], ["La", 0.1742, 0.2397, 0.682], ["La", 0.1935, 0.7535, 0.5525], ["O", 0.6753, 0.1929, 0.7189], ["O", 0.0106, 0.7526, 0.5196], ["N", 0.7323, 0.1835, 0.4669], ["O", 0.8709, 0.3058, 0.8897], ["N", 0.9164, 0.8519, 0.617], ["O", 0.531, 0.1869, 0.9634], ["O", 0.8943, 0.2357, 0.5543], ["N", 0.6165, 0.7977, 0.5207], ["La", 0.7325, 0.2768, 0.9401], ["N", 0.081, 0.2459, 0.954], ["La", 0.4549, 0.7205, 0.4837], ["N", 0.7853, 0.5377, 0.5408], ["La", 0.5102, 0.2131, 0.6663], ["N", 0.9339, 0.0207, 0.7893], ["La", 0.6211, 0.55, 0.6637], ["O", 0.265, 0.8786, 0.6035], ["La", 0.2423, 0.7389, 0.9197], ["O", 0.6189, 0.3528, 0.6039], ["La", 0.7294, 0.0462, 0.7696], ["O", 0.3179, 0.5988, 0.8594], ["O", 0.3188, 0.2595, 0.6251], ["La", 0.7567, 0.5233, 0.475], ["O", 0.2138, 0.1719, 0.8159], ["La", 0.0341, 0.5099, 0.7337], ["O", 0.4165, 0.1011, 0.892], ["La", 0.4629, 0.5163, 0.9045], ["La", 0.8187, 0.7651, 0.5578], ["La", 0.7674, 0.471, 0.8487], ["N", 0.3583, 0.1175, 0.7045], ["La", 0.3711, 0.0972, 0.7718], ["N", 0.0993, 0.0322, 0.6722], ["O", 0.8784, 0.5871, 0.8933], ["La", 0.7133, 0.9442, 0.4769], ["O", 0.8217, 0.9964, 0.5306], ["O", 0.3129, 0.9044, 0.8033], ["La", 0.2892, 0.033, 0.484], ["La", 0.6924, 0.1646, 0.5763], ["O", 0.066, 0.7188, 0.9596], ["O", 0.4309, 0.1627, 0.5218], ["O", 0.774, 0.4325, 0.696], ["La", 0.521, 0.2446, 0.4666], ["O", 0.7615, 0.0682, 0.9525], ["O", 0.5198, 0.0323, 0.4489], ["O", 0.7332, 0.8333, 0.8034], ["O", 0.3988, 0.8553, 0.888], ["La", 0.9951, 0.0552, 0.6087], ["La", 0.2659, 0.389, 0.8219], ["La", 0.7602, 0.7003, 0.7488], ["La", 0.2457, 0.9995, 0.8598], ["O", 0.348, 0.8723, 0.5228], ["N", 0.2109, 0.7698, 0.7042], ["N", 0.3761, 0.8557, 0.9779], ["O", 0.2425, 0.5278, 0.9452], ["O", 0.8041, 0.7433, 0.4537], ["N", 0.396, 0.3735, 0.9786], ["La", 0.9283, 0.8675, 0.8354], ["La", 0.0129, 0.905, 0.7313], ["O", 0.1435, 0.0669, 0.5343], ["O", 0.4136, 0.5811, 0.6379], ["N", 0.8808, 0.8667, 0.9743], ["N", 0.3676, 0.868, 0.4301], ["O", 0.8022, 0.909, 0.7176], ["La", 0.3014, 0.2308, 0.9335], ["La", 0.294, 0.9325, 0.6713], ["O", 0.6657, 0.8769, 0.8913], ["O", 0.1083, 0.602, 0.5982], ["O", 0.2981, 0.2701, 0.4541], ["N", 0.8892, 0.3869, 0.9769], ["La", 0.5503, 0.8191, 0.8372], ["N", 0.6547, 0.7089, 0.6077], ["La", 0.2593, 0.4671, 0.4889], ["O", 0.2216, 0.5318, 0.7685], ["La", 0.5476, 0.2155, 0.8479], ["O", 0.3672, 0.3441, 0.8807], ["N", 0.6137, 0.6297, 0.4274], ["O", 0.9379, 0.6787, 0.7051], ["La", 0.9723, 0.414, 0.5749], ["O", 0.362, 0.6005, 0.5405], ["O", 0.1809, 0.4834, 0.6788], ["La", 0.9724, 0.2046, 0.8281], ["La", 0.6383, 0.3809, 0.7512], ["La", 0.0579, 0.7232, 0.6518], ["O", 0.7877, 0.5182, 0.7829], ["O", 0.0176, 0.2836, 0.6309], ["La", 0.5205, 0.9667, 0.9312], ["O", 0.0728, 0.391, 0.8481], ["N", 0.5742, 0.639, 0.7229], ["O", 0.0193, 0.049, 0.8736], ["O", 0.0183, 0.3065, 0.7259], ["La", 0.3321, 0.1049, 0.5793], ["La", 0.0222, 0.4444, 0.9133], ["La", 0.5927, 0.5331, 0.5691], ["O", 0.9445, 0.9579, 0.4486], ["La", 0.9608, 0.1352, 0.5011], ["O", 0.2103, 0.0076, 0.9471], ["La", 0.9971, 0.0492, 0.9391], ["La", 0.7438, 0.7105, 0.9254], ["N", 0.225, 0.6708, 0.4586], ["La", 0.3466, 0.5922, 0.7083], ["O", 0.4571, 0.2954, 0.794], ["O", 0.1359, 0.8131, 0.8651], ["O", 0.5478, 0.7031, 0.9583], ["O", 0.4978, 0.3938, 0.6977], ["N", 0.49, 0.4652, 0.466]]}, "structure_after_r2scan": {"lattice_angstrom": [[11.106, 0.0, 0.0], [0.0, 11.106, 0.0], [0.0, 0.0, 33.846]], "sites_fractional": [["Si", 0.0169, 0.0184, 0.4124], ["Ge", 0.2195, 0.2222, 0.411], ["Si", 0.9854, 0.4779, 0.4197], ["Ge", 0.2705, 0.7465, 0.413], ["Si", 0.4683, 0.9641, 0.4104], ["Ge", 0.7843, 0.258, 0.423], ["Si", 0.5221, 0.5121, 0.419], ["Ge", 0.729, 0.7206, 0.4046], ["Si", 0.1124, 0.3748, 0.3723], ["Ge", 0.3741, 0.1187, 0.3698], ["Si", 0.1204, 0.8677, 0.3704], ["Ge", 0.3835, 0.6094, 0.3695], ["Si", 0.6231, 0.3659, 0.3737], ["Ge", 0.8787, 0.128, 0.3699], ["Si", 0.6195, 0.8749, 0.3692], ["Ge", 0.8849, 0.6091, 0.3682], ["Si", 0.002, 0.2505, 0.3286], ["Ge", 0.2434, 0.9959, 0.3289], ["Si", 0.0002, 0.7466, 0.3285], ["Ge", 0.2425, 0.4945, 0.3297], ["Si", 0.5013, 0.247, 0.33], ["Ge", 0.7467, 0.0017, 0.3292], ["Si", 0.5011, 0.7451, 0.3289], ["Ge", 0.7423, 0.4926, 0.3295], ["Si", 0.1223, 0.125, 0.2871], ["Ge", 0.3778, 0.375, 0.2871], ["Si", 0.1223, 0.625, 0.2871], ["Ge", 0.3778, 0.875, 0.2871], ["Si", 0.6223, 0.125, 0.2871], ["Ge", 0.8778, 0.375, 0.2871], ["Si", 0.6223, 0.625, 0.2871], ["Ge", 0.8778, 0.875, 0.2871], ["Si", 0.0027, 0.0, 0.2461], ["Ge", 0.2472, 0.25, 0.2461], ["Si", 0.0027, 0.5, 0.2461], ["Ge", 0.2472, 0.75, 0.2461], ["Si", 0.5027, 0.0, 0.2461], ["Ge", 0.7472, 0.25, 0.2461], ["Si", 0.5027, 0.5, 0.2461], ["Ge", 0.7472, 0.75, 0.2461], ["Si", 0.1223, 0.375, 0.2051], ["Ge", 0.3778, 0.125, 0.2051], ["Si", 0.1223, 0.875, 0.2051], ["Ge", 0.3778, 0.625, 0.2051], ["Si", 0.6223, 0.375, 0.2051], ["Ge", 0.8778, 0.125, 0.2051], ["Si", 0.6223, 0.875, 0.2051], ["Ge", 0.8778, 0.625, 0.2051], ["Si", 0.0027, 0.25, 0.1641], ["Ge", 0.2472, 0.0, 0.1641], ["Si", 0.0027, 0.75, 0.1641], ["Ge", 0.2472, 0.5, 0.1641], ["Si", 0.5027, 0.25, 0.1641], ["Ge", 0.7472, 0.0, 0.1641], ["Si", 0.5027, 0.75, 0.1641], ["Ge", 0.7472, 0.5, 0.1641], ["Si", 0.1223, 0.125, 0.1231], ["Ge", 0.3778, 0.375, 0.1231], ["Si", 0.1223, 0.625, 0.1231], ["Ge", 0.3778, 0.875, 0.1231], ["Si", 0.6223, 0.125, 0.1231], ["Ge", 0.8778, 0.375, 0.1231], ["Si", 0.6223, 0.625, 0.1231], ["Ge", 0.8778, 0.875, 0.1231], ["Si", 0.0058, 0.0024, 0.0816], ["Ge", 0.2439, 0.2498, 0.0811], ["Si", 0.0033, 0.5041, 0.0822], ["Ge", 0.2458, 0.7483, 0.0813], ["Si", 0.5022, 0.0024, 0.0806], ["Ge", 0.7542, 0.2437, 0.0813], ["Si", 0.5011, 0.5026, 0.0824], ["Ge", 0.7425, 0.7559, 0.0813], ["Si", 0.1264, 0.3873, 0.0408], ["Ge", 0.3748, 0.1255, 0.0393], ["Si", 0.1183, 0.8723, 0.0398], ["Ge", 0.3812, 0.6284, 0.0405], ["Si", 0.6185, 0.3715, 0.0431], ["Ge", 0.8952, 0.1327, 0.0381], ["Si", 0.6203, 0.8798, 0.0373], ["Ge", 0.8888, 0.6472, 0.0415], ["Si", 0.9961, 0.2956, 0.9963], ["Ge", 0.2694, 0.966, 0.9981], ["Si", 0.9878, 0.7764, 0.993], ["Ge", 0.2756, 0.4865, 0.9974], ["Si", 0.4817, 0.2713, 0.0008], ["Ge", 0.7808, 0.9841, 0.9987], ["Si", 0.4821, 0.7634, 0.998], ["Ge", 0.7874, 0.476, 0.0173], ["O", 0.1521, 0.4099, 0.5436], ["N", 0.8773, 0.385, 0.4382], ["La", 0.2724, 0.4955, 0.6059], ["O", 0.7075, 0.2963, 0.8133], ["N", 0.5195, 0.0367, 0.6088], ["La", 0.0172, 0.7482, 0.4571], ["La", 0.8493, 0.2698, 0.6838], ["O", 0.9924, 0.7933, 0.7859], ["N", 0.1213, 0.1078, 0.4333], ["O", 0.6162, 0.3949, 0.8973], ["La", 0.7485, 0.9138, 0.6538], ["N", 0.797, 0.1118, 0.6345], ["O", 0.5328, 0.063, 0.8127], ["O", 0.6142, 0.6468, 0.8723], ["La", 0.4918, 0.8298, 0.5888], ["La", 0.1927, 0.757, 0.7942], ["La", 0.1688, 0.2802, 0.6837], ["La", 0.1571, 0.8113, 0.5599], ["O", 0.6569, 0.2208, 0.7232], ["O", 0.9952, 0.7614, 0.52], ["N", 0.7331, 0.1867, 0.4676], ["O", 0.8654, 0.3264, 0.8904], ["N", 0.9353, 0.8659, 0.6193], ["O", 0.5361, 0.1973, 0.9634], ["O", 0.9059, 0.2337, 0.5576], ["N", 0.6149, 0.7865, 0.5237], ["La", 0.7354, 0.2789, 0.9389], ["N", 0.0646, 0.256, 0.9541], ["La", 0.4479, 0.7143, 0.4898], ["N", 0.7818, 0.5338, 0.5448], ["La", 0.5032, 0.2419, 0.6687], ["N", 0.9202, 0.0578, 0.7942], ["La", 0.6224, 0.5847, 0.6683], ["O", 0.2406, 0.9352, 0.6102], ["La", 0.2331, 0.7463, 0.9123], ["O", 0.6081, 0.3503, 0.6065], ["La", 0.7129, 0.0799, 0.7741], ["O", 0.3149, 0.6206, 0.863], ["O", 0.3133, 0.2826, 0.6263], ["La", 0.7539, 0.534, 0.4793], ["O", 0.1978, 0.2064, 0.8211], ["La", 0.9784, 0.5269, 0.7438], ["O", 0.3988, 0.1247, 0.8948], ["La", 0.4624, 0.5365, 0.9077], ["La", 0.814, 0.7652, 0.5632], ["La", 0.7618, 0.4876, 0.8507], ["N", 0.3482, 0.1483, 0.7077], ["La", 0.3578, 0.1361, 0.7735], ["N", 0.0871, 0.0709, 0.68], ["O", 0.8624, 0.6011, 0.8999], ["La", 0.7058, 0.934, 0.4803], ["O", 0.808, 0.0012, 0.5326], ["O", 0.2995, 0.9369, 0.8014], ["La", 0.2885, 0.0275, 0.4863], ["La", 0.6949, 0.1613, 0.58], ["O", 0.0577, 0.7111, 0.9576], ["O", 0.4214, 0.1586, 0.5215], ["O", 0.7682, 0.4505, 0.7016], ["La", 0.5204, 0.2429, 0.4696], ["O", 0.7614, 0.0715, 0.9535], ["O", 0.5208, 0.0314, 0.4498], ["O", 0.7177, 0.8693, 0.8075], ["O", 0.3855, 0.8767, 0.8886], ["La", 0.0024, 0.0668, 0.6142], ["La", 0.2581, 0.4333, 0.8248], ["La", 0.7476, 0.7383, 0.7531], ["La", 0.2367, 0.0205, 0.8594], ["O", 0.3401, 0.8632, 0.5275], ["N", 0.1934, 0.7933, 0.7134], ["N", 0.3762, 0.8558, 0.9778], ["O", 0.2343, 0.5261, 0.9472], ["O", 0.8003, 0.7462, 0.4527], ["N", 0.3887, 0.3757, 0.9814], ["La", 0.9153, 0.9, 0.8374], ["La", 0.9969, 0.9516, 0.7332], ["O", 0.1322, 0.0344, 0.5313], ["O", 0.4286, 0.6145, 0.6306], ["N", 0.8797, 0.8696, 0.9749], ["N", 0.3695, 0.8666, 0.4304], ["O", 0.7886, 0.9416, 0.723], ["La", 0.2839, 0.2563, 0.9325], ["La", 0.275, 0.9617, 0.6787], ["O", 0.6491, 0.9005, 0.8938], ["O", 0.1115, 0.6309, 0.5968], ["O", 0.2952, 0.2685, 0.4552], ["N", 0.8762, 0.3906, 0.9835], ["La", 0.534, 0.8447, 0.8382], ["N", 0.665, 0.7388, 0.6149], ["La", 0.2596, 0.4631, 0.4905], ["O", 0.2035, 0.557, 0.7698], ["La", 0.528, 0.2479, 0.8504], ["O", 0.3644, 0.3694, 0.8827], ["N", 0.6104, 0.6322, 0.4265], ["O", 0.9026, 0.6885, 0.705], ["La", 0.9686, 0.4214, 0.5761], ["O", 0.3844, 0.5656, 0.5401], ["O", 0.1898, 0.5167, 0.6728], ["La", 0.9832, 0.2314, 0.8312], ["La", 0.6245, 0.4102, 0.7535], ["La", 0.0536, 0.7171, 0.6588], ["O", 0.8031, 0.5472, 0.7848], ["O", 0.0041, 0.3197, 0.6362], ["La", 0.5028, 0.9899, 0.9328], ["O", 0.0681, 0.4293, 0.8547], ["N", 0.5656, 0.6643, 0.7267], ["O", 0.0195, 0.0712, 0.8767], ["O", 0.0072, 0.333, 0.7298], ["La", 0.3398, 0.1168, 0.5845], ["La", 0.0156, 0.473, 0.9178], ["La", 0.5849, 0.5277, 0.5738], ["O", 0.9378, 0.9586, 0.4479], ["La", 0.9531, 0.1282, 0.5039], ["O", 0.211, 0.0221, 0.951], ["La", 0.9988, 0.0554, 0.9413], ["La", 0.7323, 0.7378, 0.9245], ["N", 0.222, 0.6697, 0.4578], ["La", 0.3362, 0.6034, 0.7112], ["O", 0.4392, 0.3335, 0.7966], ["O", 0.1249, 0.8342, 0.8627], ["O", 0.5503, 0.6914, 0.9619], ["O", 0.4808, 0.4253, 0.6994], ["N", 0.4895, 0.4614, 0.4647]]}, "definitions": "The barrier for holes is the channel's valence edge less the insulator's, and that for electrons is the insulator's conduction edge less the channel's. By our own rule, the glass's valence edge passes over one filled level for every 20 anions, which in oxides usually puts it 0.2 to 0.7 eV under the highest, and with nitrogen can put it further. Its conduction edge passes over up to as many empty levels that are spread over fewer than ten atoms.", "notes_on_the_results": {"why_null": "Most of this design's stacks have no gap, so charge can cross their interfaces and pin the line-up. The mean barriers are left null, as are those of each stack with no gap."}, "run_times": ["r²SCAN and HSE06 on the channel's crystal in our DFT code (8 atoms): 40 s on 16 vCPUs (AMD EPYC).", "melt, quench and vibrations of the glass with PET-MAD, 6 runs (92 atoms): 809 to 1,671 s each on 4 vCPUs (AMD EPYC, Intel Xeon).", "r²SCAN relaxation of the glass in our DFT code, 6 runs (92 atoms): 412 to 1,314 s each on 16 vCPUs (AMD EPYC).", "levels of the glass in our DFT code, once with HSE06 and twice with dielectric-dependent PBE0, 6 runs (92 atoms): 327 to 481 s each on 16 vCPUs (AMD EPYC).", "melt and quench of the insulator on the channel with PET-MAD, 10 runs (210 atoms): 487 to 1,163 s each on 16 vCPUs (AMD EPYC, Intel Xeon).", "r²SCAN relaxation of the stack in our DFT code, 10 runs (210 atoms): 398 to 913 s each on 16 vCPUs (AMD EPYC, Intel Xeon)."]}